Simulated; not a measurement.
{"film": "amorphous In–Ga oxide (In:Ga = 1:2)", "defect": "one H in an oxygen vacancy", "method": "Plane-wave PAW DFT in VASP 6.6.1, with the potentials In_d, Ga_d_GW, Zn, O and H, at 450 eV, in a periodic amorphous cell of about 72 metal atoms, made self-consistent at the one k-point (¼, ¼, ¼). Each run begins with a rough one in PBEsol, which in a charged cell gives a BRMIX warning, as it starts from neutral atoms. Every run is a single point at a structure that r²SCAN relaxed in our DFT code, in a cell that a learned potential had quenched. A defect's structure is a minimum from a search about one site. It needn't be the lowest there, nor its charge the stable one. The cell has one defect for about 100 O, and a uniform background cancels any charge. Its O are matched to the perfect film's by the least movement, which also names any vacant site, and a distance from the defect is from the nearest of that site and its H. r²SCAN and LAK are meta-GGAs, and HSE06 is a screened hybrid. A shift is a core electron's binding energy, as XPS sees it, less its element's mean in the perfect cell. An initial-state shift has no hole, and is that of the depth of r²SCAN's 1s level, for the metals too. A shift with the hole comes from the cost in total energy of taking an electron from one atom's O 1s, In 3d, Ga 2p or Zn 2p shell and out of the cell, while the valence electrons relax, without spin, and the atoms and the other core electrons are held. That cost less the 1s level's depth is set against its mean over eight O, or two atoms of that metal, drawn at random from the perfect cell, and the difference is added to the initial-state shift. A defect's cell is aligned with the perfect one on the levels of the half of the atoms that lie furthest from the defect. The atoms described are any hydroxyl's O, the nearest metal to any H on metal and, where electrons are trapped, the nearby metal or pair of metals whose spheres gain most s electrons in r²SCAN. Beside an H, those must also match the metals that hold the electrons in our DFT code. If that leaves no O or no metal, the most changed one is added, which is that within 4 Å whose 1s level the defect moves most, up or down. In, Ga and Zn count as bonded to O within 2.65, 2.35 and 2.5 Å, and to H within 2.45, 2.2 and 2.25, and H to O within 1.3.", "film's_making": "The film is modelled by 8 cubic, periodic and stoichiometric cells of 180 atoms, with no surface and no hydrogen of their own. A learned potential cooled each from a melt, at 10 K/ps from 1,900 to 700 K, at no pressure. r²SCAN relaxed the cells to zero pressure, though a cube keeps a shear stress of about 1 GPa, and aged them: it put a vacancy (neutral, and +2) or a proton at each O, or a hydride beside each metal atom, relaxed, undid that and relaxed again, and kept any form that was over 0.04 eV lower with no O–O or metal–metal bond. A wider search can still find lower ones. A sputtered or ALD film isn't made so, and its structure may differ.", "known_errors": "An initial-state shift can have the wrong sign beside a defect: in our first 450 or so defects, r²SCAN's hole added 0.4 to 1.0 eV at a hydroxyl, and took 0.3 to 1.0 eV from a metal with trapped electrons, 0.2 ± 0.1 from a hydride's metal and 0.1 ± 0.2 from an O beside a vacancy. Beside a charged defect that was alone, with no free carriers, the shifts would be roughly 0.2 eV higher for each positive charge and lower for each negative one, which can be 100% of them, and that isn't added. The few drawn atoms leave the zero of the shifts with a hole unsure by about 0.04 eV, or 8% of a shift of 0.5 eV. In five defects' cells, a cutoff of 600 eV or four k-points moved r²SCAN's shifts by at most 0.01 eV, or 2% of their mean size. Between gases, such shifts were within about 5% of those of PySCF with all electrons, though each metal had only two or three gases. No larger cell was tried, and no second code has repeated a film.", "lab_check": "Against hydroxyls' measured O 1s shifts in eight crystalline hydroxides and oxyhydroxides, r²SCAN's were 14% (0.16 eV) off on average, mostly too small, which passes our bar of 25%. LAK's and HSE06's were 12% off. In amorphous InGaZnO₄, ZnGa₂O₄ and ZnAl₂O₄, seven separations of O 1s from a metal's line, less the same in that metal's own oxide, were 92% (0.23 eV) off in r²SCAN, which misses that bar, though the sources themselves scatter by 0.1 to 0.3 eV. The shifts of metal–metal bonds in GaSe and InSe had the right sign and were 33% too small, but are too few for a test. No shift at a vacancy or a hydride was checked.", "series": "XPS shifts: single H atoms in oxygen vacancies in amorphous In–Ga oxide (In:Ga = 1:2)", "cell": {"name": "cell 4, site 93, from a later search", "atoms_with_no_defect": "In24 Ga48 O108", "side_Å": 13.1, "film's_density_g/cm³": 5.82}, "charge": "−1", "hydrogen_is": "H on metal", "metals_about_the_vacant_site_in_the_perfect_film": "InGa3", "atoms_within_4_Å_of_the_defect_or_described_below,_by_their_numbers_in_this_cell,_xyz_in_Å": "the vacant site: -0.23 -0.81 0.16; H 179: 0.00 0.00 0.00; Ga 54: -0.64 0.11 1.59; Ga 43: 0.91 -0.67 -1.33; O 141: 0.16 -2.42 -0.76; Ga 56: 0.64 -2.67 1.03; O 78: -0.18 -1.58 2.32; O 110: -2.35 -0.03 0.97; O 89: 2.37 0.43 -0.61; In 6: -2.27 -0.69 -1.31; O 106: 0.93 0.91 2.21; O 105: -1.37 2.14 -1.15; O 134: 0.22 0.19 -2.84; O 161: 2.30 -1.89 1.09; In 1: 2.87 0.34 1.48; Ga 55: -0.13 3.32 -0.30; Ga 35: -1.05 -3.43 -1.79; O 156: -0.69 3.03 1.45; Ga 33: -0.14 2.00 -2.85; O 155: 2.09 -1.60 -2.51; O 169: -2.76 -3.16 -1.03; O 93: 1.05 3.01 -1.83; O 76: -0.08 -4.33 1.31; O 75: -2.76 -3.09 1.74; Ga 53: 2.73 2.61 -0.77; O 132: -1.10 1.05 3.58; Ga 58: 0.05 2.45 3.05; Ga 40: -3.64 -0.40 2.19", "about_this_form": ["In r²SCAN this form's highest filled level lies over the conduction edge or within 0.3 eV of it, so in a larger cell the band may take its electrons.", "The perfect film here is a lower form of the cell, to which the search for this defect led, though the drawn atoms are the first form's.", "Its H is bonded as at charge +1, and metals nearby trap the two further electrons. Except in Ga-rich films with no In, such forms nearly always lie over their site's form at +1 in HSE06, even with the Fermi level at the conduction edge."], "atoms": [{"line": "O 1s of atom 169", "is": "the most changed O within 4 Å", "neighbours_(and_how_many_O_each_metal_has)": "Ga at 1.84 Å (4 O), Ga at 1.89 Å (4 O), In at 2.35 Å (6 O), In at 2.54 Å (3 O)", "from_the_defect_Å": 3.66, "in_the_perfect_film": "Ga at 1.89 Å (4 O), Ga at 1.92 Å (4 O), In at 2.19 Å (5 O)", "moved_from_there_Å": 0.63, "initial-state_shift_in_r²SCAN_eV": 0.17, "of_which_the_change_from_the_perfect_film_eV": -0.68, "shift_with_the_hole_eV": {"r²SCAN": -0.14, "LAK": -0.19, "HSE06": -0.21}}, {"line": "Ga 2p of atom 54", "is": "the nearest metal to an H on metal", "neighbours": "O at 1.83, 1.87, 1.89 and 2.24 Å; H at 1.72 Å; nearest metal Ga at 2.85 Å", "from_the_defect_Å": 1.72, "in_the_perfect_film": "O at 1.85, 1.85, 1.89, 1.94 and 2.08 Å; nearest metal Ga at 2.79 Å", "moved_from_there_Å": 0.21, "initial-state_shift_in_r²SCAN_eV": 0.24, "of_which_the_change_from_the_perfect_film_eV": 0.47, "shift_with_the_hole_eV": {"r²SCAN": -0.09, "LAK": -0.06, "HSE06": -0.11}}, {"line": "In 3d of atom 6", "is": "a metal with a share of the trapped electrons", "neighbours": "O at 2.10, 2.38 and 2.54 Å; nearest metal Ga at 3.04 Å", "from_the_defect_Å": 2.52, "in_the_perfect_film": "O at 2.04, 2.13, 2.18, 2.18 and 2.19 Å; nearest metal Ga at 3.00 Å", "moved_from_there_Å": 0.46, "s_electrons_gained_in_r²SCAN": 0.4, "initial-state_shift_in_r²SCAN_eV": -0.23, "of_which_the_change_from_the_perfect_film_eV": -0.37, "shift_with_the_hole_eV": {"r²SCAN": -1.09, "LAK": -1.06, "HSE06": -1.21}}], "other_atoms_within_4_Å": {"columns": "the atom (and its neighbours), its distance from the defect in Å, its initial-state shift in r²SCAN, and the change in that from the perfect film, in eV", "rows": ["Ga 43 (4 O and 1 H, was 5 O) 1.75 0.11 0.42", "O 141 (Ga3) 1.90 0.34 0.45", "Ga 56 (4 O, was 5 O) 2.23 0.19 0.24", "O 78 (In2Ga2) 2.29 0.19 0.28", "O 110 (InGa2) 2.40 0.05 -0.05", "O 89 (In2Ga2, was In2Ga) 2.48 -0.06 0.35", "O 106 (In2Ga2, was InGa2) 2.57 -0.08 0.46", "O 105 (Ga3) 2.79 -0.33 0.04", "O 134 (InGa2) 2.85 -0.38 -0.18", "O 161 (InGa2) 2.91 0.14 0.31", "In 1 (6 O) 3.25 -0.08 0.14", "Ga 55 (5 O) 3.34 -0.48 0.13", "Ga 35 (4 O) 3.37 0.38 0.09", "O 156 (Ga3) 3.43 -0.64 0.16", "Ga 33 (5 O) 3.48 -0.44 -0.24", "O 155 (InGa2, was In2Ga2) 3.63 -0.37 -0.58", "O 93 (Ga3) 3.67 -0.14 -0.06", "O 76 (InGa2) 3.71 0.06 0.09", "O 75 (In3) 3.76 -0.69 -0.15", "Ga 53 (6 O, was 5 O) 3.86 0.19 -0.01", "O 132 (InGa3, was Ga3) 3.89 -0.08 -0.22", "Ga 58 (5 O) 3.91 -0.27 0.10", "Ga 40 (4 O) 3.99 0.16 -0.01"]}, "initial-state_shifts_in_r²SCAN_of_the_cell's_107_O": {"mean_change_from_the_perfect_film_of_the_15_within_4_Å_eV": 0.01, "greatest_eV": {"here": 1.01, "at_the_same_sites_in_the_perfect_film": 0.86}, "number_over_+0.8_eV": {"here": 2, "at_the_same_sites_in_the_perfect_film": 3}}, "rough_addition_to_the_shifts_beside_the_defect_if_it_were_alone,_with_no_background_or_free_carriers,_as_a_point_charge_in_the_film's_calculated_static_permittivity_eV": -0.2, "mean_seconds_for_one_hole_on_16_vCPUs,_with_the_last_two_starting_from_r²SCAN's_orbitals": {"the start in PBEsol": 239, "r²SCAN": 432, "LAK": 533, "HSE06": 2753}, "run_times": ["r²SCAN ground state, with core levels and field gradients, in VASP, 2 runs (180 atoms): 741 to 844 s each on 16 vCPUs (AMD EPYC).", "single points with a core hole in r²SCAN, then LAK, then HSE06, in VASP, 3 runs (180 atoms): 3,472 to 4,684 s each on 16 vCPUs (AMD EPYC).", "LAK ground state, with core levels and field gradients, in VASP (180 atoms): 632 s on 16 vCPUs (Intel Xeon).", "HSE06 ground state, with core levels and field gradients, in VASP (180 atoms): 3,677 s on 16 vCPUs (AMD EPYC)."]}